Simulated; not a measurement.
{"formula": "La4Rh", "space_group": "I4_1/amd", "property": "plasma frequency and Fermi velocity", "method": {"name": "r²SCAN", "program": "The DFT code and BoltzTraP2 26.3.1", "known_error": "In our tests on 28 metals, its plasma frequencies missed the measured ones by 13% in the median and were mostly too high, most of all in the magnets Fe and FeSn, at 1.7 and 2.6 times the measured."}, "notes": ["BoltzTraP2 interpolated the bands from 405 irreducible k-points. The sums over the Fermi surface are at 300 K, without spin–orbit coupling. The plasma frequency is Drude's, unscreened. All electrons are taken to have one mean free path λ, which isn't calculated. Correlations that make electrons heavier are left out.", "These are the figures of the magnetic order that is given, and can change much with that order."], "caution": "The crystal's structure or ground state is in some doubt; see the notes after the results.", "structure": {"origin_choice": 2, "cell": {"a": 8.901, "c": 8.823}, "sites": [["La", "16h", 0, 0.046, 0.2096], ["Rh", "4a", 0, 0.75, 0.125]], "relaxed_in": "r²SCAN", "starting_structure": "a calculated one, made by putting other elements into a structure from the Materials Project or the Crystallography Open Database and relaxing it with the learned potential PET-OMat"}, "values": {"plasma_frequency_eV": 2.51, "rms_fermi_velocity_1e5_m_per_s": 3.06, "resistivity_times_mean_free_path_1e-16_ohm_m2": 25.9, "lowest_plasma_frequency_eV": 2.41, "highest_plasma_frequency_eV": 2.69, "resistivity_times_mean_free_path_along_best_axis_1e-16_ohm_m2": 22.3, "resistivity_times_mean_free_path_along_worst_axis_1e-16_ohm_m2": 28.3, "spin_polarisation_of_current_percent": 14}, "ground_state": {"method": "r²SCAN", "program": "dft", "energy_above_hull_meV_per_atom": 0, "magnetic_order": "ferromagnetic", "kind_of_order_is_decided_in_this_method": false}, "notes_on_the_results": {"notes": ["The plasma frequency is 2.41 eV in the ab plane and 2.69 along c, with a root mean square of 2.51.", "The resistivity times λ is 28.3 × 10⁻¹⁶ Ω m² in the ab plane and 22.3 along c, with a harmonic mean of 25.9.", "The mean plasma frequency is 1.89 eV for the majority spin and 1.65 eV for the minority spin, which add in squares. In these sums the two spins have 0.54 and 0.36 states per eV and atom, with root-mean-square velocities of 2.97 and 3.18 × 10⁵ m/s. With one relaxation time, the current's spin polarisation is 14%, in favour of the majority spin.", "The remaining notes are on the crystal's structure and ground state.", "The magnetic order is undecided, since a rougher run with opposed spins, which are slight within the atomic spheres, ended near or below parallel spins and wasn't followed up. DFT often gives a metal weak moments that the real one lacks, so this one's may not be real."]}, "run_times": {"this_property": ["r²SCAN single point with band energies, 7 runs (10 atoms, 256 k-points, spin-polarised): from 27 s (bands at 30 k-points) to 82 s (bands at 320 k-points) on 16 vCPUs (AMD EPYC), summing to 6.6 min.", "BoltzTraP2, band interpolation and Boltzmann transport, 4 runs (10 atoms): from 7 s (21 bands, 30 irreducible k-points) to 8 s (20 bands, 405 irreducible k-points) on 4 vCPUs (AMD EPYC), summing to 31 s.", "Together these used 1.8 vCPU-hours."]}}